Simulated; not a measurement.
{"formula": "TiV2Pd", "space_group": "Ama2", "property": "relaxed structure and formation energy", "method": {"name": "r²SCAN", "program": "dft", "known_error": "On magnetic metals in our tests, it missed measured formation enthalpies by 0.08 eV per atom and volumes by 2% on average. Its competing phases and elements may have used any of our builds. Put on one zero, their energies agreed within 0.13 meV per atom in nine of ten, but about one magnetic run in fifty ended in another state."}, "notes": ["A learned potential took the relaxation's first steps, and DFT finished it. No distortion of lower symmetry was looked for, except any that an order of spins or orbitals brings, so the crystal may be unstable against one.", "The hull is built from a list of measured and predicted phases of these elements, in the same method. Most of those were relaxed by a learned potential and then loosely by DFT, which in a few left the potential's cell as it was.", "In our tests the cohesive energies of 22 transition metals missed by 0.4 eV per atom on average, and a compound carries its elements' errors in proportion.", "The states at the Fermi level are averaged over about 0.1 eV.", "A label such as V1 counts that element's sites, in the structure's order.", "The formation energy is relative to ω-Ti (lower in r²SCAN than its usual form), bcc V and fcc Pd (ferromagnetic in r²SCAN, unlike the real metal; the moments lower that metal by about 10 meV per Pd atom).", "Our list of phases has no other structure of this formula, so none was compared.", "r²SCAN can give a metal moments that are too large, or that the real one lacks, and can choose the wrong order."], "caution": "Some of these results are doubtful; see the notes after them.", "structure": {"cell": {"a": 4.849, "b": 6.965, "c": 6.936}, "sites": [["Ti", "4b", 0.25, 0.1292, 0], ["V", "4a", 0, 0, 0.382], ["V", "4b", 0.25, 0.3802, 0.2486], ["Pd", "4b", 0.25, 0.2541, 0.6262]], "relaxed_in": "r²SCAN", "before_relaxation": {"source": "a calculated one from the Open Quantum Materials Database", "space_group": "Ama2", "cell": {"a": 4.854, "b": 6.896, "c": 6.868}, "sites": [["Ti", "4b", 0.25, 0.1275, 0], ["V", "4a", 0, 0, 0.3796], ["V", "4b", 0.25, 0.3765, 0.2472], ["Pd", "4b", 0.25, 0.2516, 0.6255]]}}, "values": {"formation_energy_eV_per_atom": -0.233, "energy_above_hull_meV_per_atom": 53, "cohesive_energy_eV_per_atom": 4.77, "band_gap_eV": 0.0, "states_at_fermi_level_per_eV_per_atom": 0.84, "unenhanced_sommerfeld_coefficient_mJ_per_K2_per_mol_of_atoms": 1.98, "density_g_per_cm3": 7.26, "volume_Å3_per_atom": 14.64, "magnetic_order": "ferrimagnetic", "kind_of_order_is_decided_in_this_method": true, "net_moment_μB_per_formula_unit": 0.02, "dimensions_of_bonding": 3, "is_polar": true, "nearest_neighbours_Å": {"V–V": 2.42, "Ti–V": 2.46, "Ti–Pd": 2.7}, "neighbours": {"Ti": "8 V (2 at 2.46 and 6 at 2.97 to 3.05 Å), 4 Pd (2 at 2.70, 1 at 2.73 and 1 at 2.76 Å) and 2 Ti at 3.02 Å", "V1": "6 V (2 at 2.42, 2 at 2.94 and 2 at 3.06 Å, the nearest two 180° apart), 4 Pd (2 at 2.73 and 2 at 2.75 Å) and 4 Ti (2 at 2.97 and 2 at 3.05 Å)", "V2": "4 Ti (2 at 2.46 and 2 at 2.99 Å), 4 Pd (2 at 2.73, 1 at 2.74 and 1 at 2.76 Å) and 6 V (4 at 2.94 and 2 at 3.06 Å)", "Pd": "4 Ti (2 at 2.70, 1 at 2.73 and 1 at 2.76 Å) and 8 V at 2.73 to 2.76 Å [icosahedron]"}, "lowest_mixture_of_other_formulas": [{"formula": "Ti2V2Pd", "space_group": "I4/mmm", "share_of_atoms": 0.412, "formation_energy_eV_per_atom": -0.288, "structure_is_by_analogy": true}, {"formula": "V13Pd", "space_group": "P-1", "share_of_atoms": 0.361, "formation_energy_eV_per_atom": -0.068, "structure_is_from": "our own calculations"}, {"formula": "Ti3Pd5", "space_group": "P4/mmm", "share_of_atoms": 0.227, "formation_energy_eV_per_atom": -0.63, "structure_is_from": "the Materials Project"}], "energy_above_that_mixture_meV_per_atom": 53}, "notes_on_the_results": {"notes": ["In its magnetic order, a distortion shifts atoms by up to 0.02 Å, which is averaged out in the structure that is given."]}, "run_times": {"relaxation_and_ground_state": ["The learned potential PET-OMat, first guess at the structure, which DFT may not use (8 atoms): 9 s on 4 vCPUs (AMD EPYC).", "r²SCAN single point, 5 runs (8 atoms): from 13 s (96 k-points, spin-polarised) to 33 s (384 k-points, spin-polarised, light settings) on 4 vCPUs (AMD EPYC), summing to 1.9 min.", "r²SCAN single point, 13 runs (spin-polarised): from 16 s (8 atoms, 384 k-points, light settings) to 2.0 min (16 atoms, 192 k-points, light settings) on 16 vCPUs (AMD EPYC), summing to 10 min.", "r²SCAN relaxation, 4 runs (spin-polarised): from 24 s (8 atoms, 320 k-points, 5 steps) to 1.8 min (16 atoms, 160 k-points, 8 steps) on 16 vCPUs (AMD EPYC), summing to 4.1 min.", "r²SCAN single point (16 atoms, 192 k-points, spin-polarised, light settings): 2.3 min on 16 vCPUs (AMD EPYC).", "r²SCAN single point with band energies (16 atoms, 7×7×7 k-mesh, bands at 290 k-points, spin-polarised): 2.8 min on 16 vCPUs (AMD EPYC).", "Together these used 5.3 vCPU-hours."]}}